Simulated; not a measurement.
{"material": "amorphous SiO₂/largely crystalline HfO₂ with an oxide layer of 75% Ca and 25% Nb", "family": "dipole layers between amorphous silica and largely crystalline hafnia", "design": {"dopant": "Nb", "codopant": "Ca", "share": 75}, "added_cations_1e14_per_cm2": {"Ca": 5.44, "Nb": 1.81}, "method": "Learned potentials made this structure. NEP89 quenched the two films, and PET-MAD relaxed them, and then, with every mass set to 25 u, melted the middle of the stack at 5000 K, held it at 3200 K for 4.5 ps, cooled it to 1400 K in 9 ps and then to 100 K, and relaxed it. r²SCAN at 500 eV (PAW, Γ point, dipole correction) then relaxed it for up to 12 steps, towards 0.12 eV/Å. Atoms tagged 0 stayed where the potentials put them, and those tagged 2 moved as one body. The undoped stacks' and crystalline oxides' values were calculated beforehand in the DFT code, with the same PAW files. A threshold shift is the vacuum step of a blank, which is the same stack with a layer of HfO₂, less this stack's.", "check_against_measurements": "This method missed its check: for six elements, differences between mean shifts were 0.32 V off, where 0.25 was allowed and predicting no change gives 0.44. That supports a large change's direction, and not its size. The other quantities are unchecked. No measured shift was compared for Ca. No measured shift was compared for Nb.", "limits": "There is no silicon channel, gate metal or fixed charge, and the layer was put at the interface by hand. The potentials have no explicit long-range electrostatics. PET-MAD's energies favour large dipoles more than r²SCAN's do, so it probably exaggerates differences between layers. The slab's free faces can set its gap. The melt's height is fixed by an assumed volume for each oxide, which the added thickness mostly repeats.", "note": "This is one small glass. Its step scatters from glass to glass by 0.6 to 1.2 V, depending on the layer, so only the mean of many is a prediction. A state's shares are as the DFT code divides it among the atoms, and another division would give other shares.", "zero_of_the_shifts": "The blank only adds HfO₂ to HfO₂, which should shift nothing, yet its vacuum step lies 0.26 ± 0.05 V from that of the stack with no layer, for an unknown cause. So the zero of these shifts is unsure by about that much, and those from the blank were mostly more negative than the measured ones.", "threshold_shift_of_all_cells_V": {"mean": -0.777, "standard_error": 0.077, "cells": 128, "mean_from_the_stack_with_no_layer": -0.513}, "r2SCAN": {"vacuum_step_hafnia_less_silica_eV": -1.475, "slab_gap_eV": 3.742, "highest_filled_state_shares": {"O": 0.93, "Si": 0.03, "Hf": 0.0, "Ca": 0.04, "Nb": 0.0}, "lowest_empty_state_shares": {"O": 0.33, "Si": 0.0, "Hf": 0.09, "Ca": 0.02, "Nb": 0.56}, "threshold_shift_V": -0.366, "largest_force_left_eV_per_angstrom": 0.06, "dopants": {"Ca": {"effective_coordination_number": 4.75, "oxygen_bond_angstrom": 2.332, "share_of_its_oxygens_on_Si": 0.33, "share_of_its_oxygens_on_Hf": 0.62}, "Nb": {"effective_coordination_number": 4.7, "oxygen_bond_angstrom": 1.909, "share_of_its_oxygens_on_Si": 0.0, "share_of_its_oxygens_on_Hf": 0.7}}, "Si_O_Si_bridges": 46, "oxygens_on_one_Si": 5, "O_O_bonds": 0}, "structure_from_the_learned_potentials": {"cell_angstrom": [10.5, 10.5, 29.0], "elements": "O Si O Si O O Si Si O Si O Si O O O O Si O O O O Si Si O O O Si O O O O O Si O O O O Si O O O O Si O O Si Si Si O O O Si O O Si O O O O O O Si Si O O O O O Si Si Si Si O Hf O O Hf O O O Hf Hf O O O Hf O Hf O Hf O O Hf O O O O Hf O O O O O Hf Hf O O Hf Hf O O Hf Hf O Hf O O Hf O O O O O O O O Hf O Hf O Hf O O O O O O Hf O O O Hf Hf Hf O O Ca Nb O O Ca Ca Ca Ca O O O O Nb O O O Ca", "tags": "0011100001111100010101111001100101010111011010111111001101100000000000111122222221121211112122221211111121212222222221211112222111221212111121111111111111111111111", "positions_angstrom": [[10.264, 2.8, 5.43], [2.263, 7.018, 6.975], [2.02, 4.082, 12.929], [7.617, 1.105, 13.52], [4.01, 7.246, 11.042], [3.798, 2.827, 8.22], [10.419, 5.594, 7.47], [8.931, 3.667, 5.939], [3.517, 6.931, 5.972], [4.76, 6.622, 12.471], [3.686, 0.611, 9.692], [3.998, 2.229, 9.691], [8.073, 4.3, 11.709], [5.746, 9.833, 10.881], [2.628, 7.058, 8.555], [5.298, 7.05, 7.796], [6.586, 6.3, 8.388], [8.846, 0.376, 14.342], [7.691, 7.498, 8.453], [8.691, 6.646, 10.696], [1.378, 5.684, 6.792], [0.738, 2.995, 13.024], [5.184, 9.843, 12.414], [8.843, 2.509, 9.776], [1.171, 0.059, 11.092], [4.754, 1.205, 6.278], [3.985, 2.627, 6.615], [5.622, 1.926, 9.948], [1.635, 9.461, 13.473], [5.816, 10.239, 8.249], [1.142, 0.468, 6.061], [5.007, 8.367, 13.01], [9.658, 3.0, 8.501], [3.717, 0.13, 12.487], [2.437, 2.69, 6.067], [1.563, 1.568, 13.234], [10.167, 6.987, 8.247], [7.402, 5.726, 11.155], [4.39, 4.97, 12.005], [6.339, 0.108, 13.28], [7.506, 3.908, 5.153], [1.564, 8.122, 10.546], [5.32, 0.308, 9.687], [3.308, 9.922, 7.371], [10.492, 3.031, 11.574], [5.055, 7.336, 6.208], [0.768, 9.422, 9.979], [9.068, 7.533, 9.352], [6.468, 5.593, 9.839], [8.223, 1.65, 12.11], [9.681, 8.932, 9.934], [2.955, 4.426, 11.583], [1.452, 8.335, 6.467], [1.031, 9.946, 8.467], [2.655, 6.98, 10.181], [3.141, 3.024, 10.78], [5.306, 8.948, 5.985], [2.148, 5.495, 10.654], [6.47, 6.328, 12.343], [5.923, 6.235, 5.343], [10.247, 4.506, 8.653], [1.723, 9.815, 7.046], [6.281, 4.722, 5.914], [6.855, 5.044, 7.404], [4.933, 3.802, 5.986], [8.547, 2.899, 7.322], [9.44, 5.187, 6.249], [0.447, 2.175, 7.916], [0.943, 2.064, 6.346], [4.836, 10.209, 6.943], [2.042, 0.159, 12.495], [8.893, 2.887, 11.334], [9.134, 6.619, 15.022], [0.63, 9.33, 18.473], [0.573, 6.413, 23.784], [0.568, 8.855, 23.845], [9.322, 2.467, 23.422], [2.319, 6.462, 21.825], [4.068, 6.412, 23.782], [2.32, 1.215, 21.841], [2.319, 7.708, 23.414], [4.093, 4.107, 18.492], [3.805, 9.725, 16.377], [9.319, 9.187, 22.032], [5.182, 8.179, 18.686], [5.822, 2.467, 23.423], [3.968, 0.067, 20.162], [5.796, 1.484, 19.779], [0.526, 2.157, 16.464], [2.201, 6.539, 19.67], [5.816, 6.466, 21.824], [0.46, 2.536, 19.745], [0.572, 5.05, 22.307], [2.32, 3.933, 22.026], [7.57, 8.855, 23.847], [0.57, 3.612, 23.841], [7.459, 0.122, 20.173], [9.32, 7.711, 23.415], [7.557, 2.643, 19.96], [0.493, 7.862, 19.985], [7.746, 7.71, 19.421], [5.868, 5.347, 18.255], [4.066, 5.526, 20.158], [9.436, 6.605, 19.624], [4.07, 10.302, 22.323], [0.586, 0.048, 20.19], [9.322, 6.463, 21.828], [0.439, 3.566, 17.898], [7.571, 10.303, 22.325], [5.821, 3.938, 22.028], [7.571, 1.17, 23.8], [2.32, 2.465, 23.423], [0.57, 10.302, 22.324], [9.324, 3.933, 22.024], [7.573, 5.049, 22.304], [0.573, 1.168, 23.8], [4.068, 8.853, 23.843], [9.202, 1.382, 19.758], [4.071, 1.167, 23.798], [5.431, 0.333, 18.149], [2.415, 2.902, 18.148], [10.029, 7.634, 17.75], [9.093, 2.562, 17.967], [5.821, 9.191, 22.036], [7.574, 3.612, 23.838], [5.82, 1.219, 21.841], [5.819, 7.709, 23.414], [1.307, 7.31, 15.41], [6.165, 2.402, 16.121], [7.338, 3.958, 16.35], [4.07, 5.049, 22.306], [2.319, 9.188, 22.032], [7.664, 5.3, 20.157], [9.321, 1.214, 21.842], [2.698, 5.506, 18.006], [7.568, 6.415, 23.778], [6.995, 2.422, 14.243], [2.279, 1.552, 19.777], [0.643, 5.29, 20.068], [7.394, 0.856, 16.541], [4.069, 3.61, 23.839], [7.593, 4.051, 18.425], [9.445, 0.93, 16.352], [6.04, 6.662, 19.717], [4.07, 2.702, 20.014], [9.379, 5.167, 18.067], [7.277, 9.496, 18.145], [10.456, 6.448, 16.272], [0.8, 4.773, 16.248], [10.13, 3.383, 14.081], [2.545, 1.327, 16.175], [2.898, 4.86, 15.087], [8.219, 4.499, 14.3], [3.235, 8.367, 14.632], [0.209, 9.875, 16.288], [3.996, 6.393, 13.937], [9.358, 10.482, 18.272], [2.225, 0.253, 18.194], [3.963, 9.576, 18.213], [4.207, 3.063, 16.009], [2.49, 8.251, 18.557], [5.837, 2.854, 18.168], [10.191, 8.908, 14.299]]}, "structure_after_r2SCAN": {"cell_angstrom": [10.5, 10.5, 29.0], "elements": "O Si O Si O O Si Si O Si O Si O O O O Si O O O O Si Si O O O Si O O O O O Si O O O O Si O O O O Si O O Si Si Si O O O Si O O Si O O O O O O Si Si O O O O O Si Si Si Si O Hf O O Hf O O O Hf Hf O O O Hf O Hf O Hf O O Hf O O O O Hf O O O O O Hf Hf O O Hf Hf O O Hf Hf O Hf O O Hf O O O O O O O O Hf O Hf O Hf O O O O O O Hf O O O Hf Hf Hf O O Ca Nb O O Ca Ca Ca Ca O O O O Nb O O O Ca", "tags": "0011100001111100010101111001100101010111011010111111001101100000000000111122222221121211112122221211111121212222222221211112222111221212111121111111111111111111111", "positions_angstrom": [[10.264, 2.8, 5.43], [2.263, 7.018, 6.975], [1.958, 4.102, 12.896], [7.516, 1.157, 13.454], [4.01, 7.249, 11.012], [3.798, 2.827, 8.22], [10.419, 5.594, 7.47], [8.931, 3.667, 5.939], [3.517, 6.931, 5.972], [4.737, 6.625, 12.447], [3.673, 0.612, 9.677], [3.985, 2.23, 9.691], [8.057, 4.297, 11.679], [5.719, 9.828, 10.864], [2.628, 7.058, 8.555], [5.298, 7.05, 7.796], [6.586, 6.3, 8.388], [8.726, 0.418, 14.283], [7.691, 7.498, 8.453], [8.676, 6.636, 10.683], [1.378, 5.684, 6.792], [0.685, 3.008, 12.972], [5.133, 9.845, 12.383], [8.807, 2.51, 9.746], [1.126, 0.093, 11.061], [4.754, 1.205, 6.278], [3.985, 2.627, 6.615], [5.605, 1.927, 9.959], [1.536, 9.496, 13.434], [5.816, 10.239, 8.249], [1.142, 0.468, 6.061], [5.006, 8.366, 12.977], [9.658, 3.0, 8.501], [3.651, 0.102, 12.461], [2.437, 2.69, 6.067], [1.534, 1.596, 13.214], [10.167, 6.987, 8.247], [7.383, 5.722, 11.141], [4.363, 4.974, 11.981], [6.237, 0.163, 13.255], [7.506, 3.908, 5.153], [1.566, 8.143, 10.543], [5.309, 0.315, 9.679], [3.308, 9.922, 7.371], [10.468, 3.004, 11.512], [5.055, 7.336, 6.208], [0.753, 9.428, 9.971], [9.066, 7.53, 9.345], [6.445, 5.594, 9.834], [8.162, 1.641, 12.045], [9.673, 8.927, 9.93], [2.924, 4.433, 11.57], [1.452, 8.335, 6.467], [1.031, 9.946, 8.467], [2.644, 6.988, 10.174], [3.122, 3.027, 10.773], [5.306, 8.948, 5.985], [2.122, 5.514, 10.652], [6.454, 6.313, 12.339], [5.923, 6.235, 5.343], [10.247, 4.506, 8.653], [1.723, 9.815, 7.046], [6.281, 4.722, 5.914], [6.855, 5.044, 7.404], [4.933, 3.802, 5.986], [8.547, 2.899, 7.322], [9.44, 5.187, 6.249], [0.447, 2.175, 7.916], [0.943, 2.064, 6.346], [4.836, 10.209, 6.943], [1.98, 0.181, 12.466], [8.86, 2.88, 11.302], [9.071, 6.674, 14.873], [0.465, 9.438, 18.337], [0.391, 6.553, 23.644], [0.386, 8.994, 23.706], [9.141, 2.606, 23.283], [2.137, 6.602, 21.685], [3.887, 6.551, 23.642], [2.138, 1.354, 21.701], [2.137, 7.848, 23.274], [3.929, 4.226, 18.388], [3.64, 9.812, 16.256], [9.137, 9.327, 21.892], [5.011, 8.309, 18.581], [5.64, 2.606, 23.283], [3.78, 0.18, 20.026], [5.63, 1.616, 19.643], [0.372, 2.211, 16.383], [2.026, 6.654, 19.537], [5.635, 6.606, 21.685], [0.282, 2.651, 19.613], [0.39, 5.189, 22.167], [2.138, 4.072, 21.886], [7.389, 8.994, 23.708], [0.388, 3.751, 23.702], [7.273, 0.244, 20.031], [9.138, 7.85, 23.276], [7.385, 2.767, 19.831], [0.305, 7.982, 19.859], [7.574, 7.811, 19.238], [5.697, 5.468, 18.117], [3.892, 5.646, 20.025], [9.266, 6.722, 19.476], [3.888, 10.441, 22.184], [0.417, 0.175, 20.05], [9.141, 6.602, 21.689], [0.268, 3.652, 17.771], [7.389, 10.442, 22.186], [5.64, 4.077, 21.888], [7.39, 1.309, 23.66], [2.139, 2.604, 23.284], [0.388, 10.441, 22.184], [9.142, 4.072, 21.884], [7.392, 5.188, 22.165], [0.392, 1.307, 23.66], [3.886, 8.993, 23.704], [9.028, 1.492, 19.622], [3.89, 1.307, 23.659], [5.24, 0.468, 18.014], [2.258, 3.021, 18.022], [9.896, 7.714, 17.612], [8.911, 2.662, 17.838], [5.639, 9.331, 21.896], [7.392, 3.751, 23.698], [5.639, 1.358, 21.701], [5.638, 7.849, 23.274], [1.227, 7.372, 15.323], [6.003, 2.511, 15.99], [7.169, 4.071, 16.219], [3.888, 5.188, 22.167], [2.137, 9.327, 21.893], [7.491, 5.419, 20.016], [9.139, 1.353, 21.703], [2.532, 5.63, 17.871], [7.386, 6.554, 23.638], [6.907, 2.499, 14.137], [2.106, 1.67, 19.636], [0.469, 5.412, 19.934], [7.226, 0.973, 16.434], [3.888, 3.75, 23.7], [7.427, 4.167, 18.289], [9.289, 1.011, 16.254], [5.873, 6.78, 19.574], [3.905, 2.825, 19.898], [9.231, 5.262, 17.919], [7.083, 9.616, 18.011], [10.357, 6.51, 16.157], [0.666, 4.819, 16.112], [10.031, 3.362, 13.99], [2.38, 1.406, 16.005], [2.784, 4.95, 15.055], [8.146, 4.56, 14.212], [3.162, 8.408, 14.537], [0.064, 9.955, 16.198], [3.931, 6.422, 13.885], [9.178, 10.569, 18.156], [2.053, 0.37, 18.053], [3.783, 9.699, 18.096], [4.047, 3.128, 15.862], [2.322, 8.37, 18.454], [5.664, 2.978, 18.034], [10.085, 8.961, 14.23]]}, "run_times": ["melt and quench of 2 cells with the learned potential PET-MAD, 64 runs (163 atoms): 3,437 to 7,328 s each on 4 vCPUs (AMD EPYC).", "r²SCAN relaxation, 128 runs (163 atoms): 124 to 927 s each on 16 vCPUs (AMD EPYC, Intel Xeon).", "HSE06 single point, 4 runs (163 atoms): 582 to 1,084 s each on 16 vCPUs (AMD EPYC, Intel Xeon)."]}